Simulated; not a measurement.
{"formula": "MnGe", "space_group": "P6/mmm", "property": "magnetic ground state among collinear orders", "method": {"name": "r²SCAN", "program": "dft", "known_error": "On metals of V to Ni other than oxides and halides in our tests, it told rightly whether a magnet has a net moment or is an antiferromagnet in 82 of 96, made strong magnets' net moments 14% too large on average, and gave moments to 13 of 22 that have no magnetic order. Its competing phases and elements may have used one too. Put on one zero, their energies agreed within 0.13 meV per atom in nine of ten, but about one magnetic run in fifty ended in another state."}, "notes": ["The moments are spins alone, and a site's is that within a sphere whose radius is about 0.4 of its atom's shortest bond.", "A label such as Ge1 counts that element's sites, in the structure's order.", "Moments that are too large can reverse the polarisation's sign, as they do in iron.", "In our tests r²SCAN made most magnetic metals' net moments too large, a few by over half. A weak moment can be several times too large, and even a large one may not be real."], "caution": "Some of these results are doubtful; see the notes after them.", "values": {"magnetic_order": "ferromagnetic", "kind_of_order_is_decided_in_this_method": true, "net_moment_μB_per_formula_unit": 2.21, "magnetisation_T": 0.85, "site_moments_μB": {"Mn": 2.43, "Ge1": -0.23, "Ge2": -0.12}, "spin_polarisation_at_fermi_level_percent": -27, "list_of_orders": [{"order": "parallel spins", "energy_meV_per_magnetic_atom": 0}, {"order": "spins opposed in none of the Mn–Mn pairs at 2.54 Å and half at 4.09 Å", "energy_meV_per_magnetic_atom": 15.9}, {"order": "spins opposed in none of the Mn–Mn pairs at 2.54 Å and all at 4.09 Å", "energy_meV_per_magnetic_atom": 47}, {"order": "spins opposed in 1/3 of the Mn–Mn pairs at 2.54 Å and none at 4.09 Å", "energy_meV_per_magnetic_atom": 50}]}, "measured": ["Measured on MnGe (P213): ordered moment 1.81 μB (for Mn, in a model of a helix of constant moment, at 1.8 K, by neutron diffraction, on a powder).", "Measured on MnGe (B20 cubic, P213): ordered moment 1.83 μB (for Mn, 10 K, neutron powder diffraction).", "Measured on MnGe (B20, P213): saturation moment per atom 0.95 μB (in a saturating field, 5 K, approximate; field-induced technical saturation above about 13 T, helimagnet, magnetization curves).", "Measured on MnGe (cubic B20 (FeSi type), P213): saturation moment per atom 1 μB (ceramic, high-field magnetisation)."], "structure": {"cell": {"a": 5.074, "c": 4.094}, "sites": [["Mn", "3f", 0.5, 0, 0], ["Ge", "1a", 0, 0, 0], ["Ge", "2d", "1/3", "2/3", 0.5]], "relaxed_in": "r²SCAN", "starting_structure": "a calculated one from the Open Quantum Materials Database"}, "ground_state": {"method": "r²SCAN", "program": "dft", "energy_above_hull_meV_per_atom": 56}, "notes_on_the_results": {"notes": ["By their coarse meshes of k-points, the list's energies can be several meV off.", "The polarisation is averaged over about 0.1 eV, and is negative since it favours the minority spin.", "Another structure of this formula, one built by analogy with a form of NiGe, in space group P6_3/mmc, lies 26 meV per atom below the crystal.", "This is the lowest state found from 15 collinear starts. The list's distances and energies, per Mn, are from rougher runs with fewer k-points, on the structure relaxed from parallel spins. With the two compared states relaxed and with the full k-points, the best other state of short period lies 41 meV per Mn higher. An order that turns over less often, as with two layers up and two down, lies closer to parallel spins, at +18.3 meV per Mn with the full k-points, but isn't counted as the best other state. The list leaves out further states, from +79 up."]}}